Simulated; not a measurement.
{"formula": "LiPtGa2", "space_group": "Fm-3m", "property": "electron–phonon coupling and superconductivity", "method": {"name": "Harmonic phonons and their coupling to the electrons by linear response in r²SCAN, without spin–orbit coupling, and then the isotropic Eliashberg equations, with an assumed μ* of 0.13, the conventional value (arXiv:cond-mat/9604124), which we take at the phonons' root mean square energy", "program": "dft", "known_error": "In our tests on 39 superconductors it gave 0.3 to 5.5 times the measured transition temperature, and typically 1.3 times, on 20 its λ was typically 1.5 times the value inferred from experiment, and a few metals that hardly superconduct, or don't, got transitions of up to 12 K."}, "notes": ["The mesh of phonons stands for a supercell 13 Å wide. The electrons' smearing of 0.4 eV, with which the phonons were calculated, can hide a weak charge-density wave. For the sums over the Fermi surface, the phonons and their coupling were interpolated onto a much denser mesh.", "Spin–orbit coupling is left out, which may matter with Pt.", "Our own script gets the gap at 0 K, which is Δ and not 2Δ, from the isotropic transition by Mitrović's fit, the coherence length from that gap, and the penetration depth from λ and the plasma energy, as means over directions for a crystal without defects."], "caution": "Some of these results are doubtful; see the notes after them.", "structure": {"cell": {"a": 6.103}, "sites": [["Li", "4a", 0, 0, 0], ["Pt", "4b", 0.5, 0.5, 0.5], ["Ga", "8c", 0.25, 0.25, 0.25]], "relaxed_in": "r²SCAN", "starting_structure": "a measured one from the Crystallography Open Database"}, "values": {"electron_phonon_coupling_lambda": 0.5, "lambda_by_the_element_that_moves": {"Li": 0.03, "Pt": 0.23, "Ga": 0.23}, "three_lowest_branches_share_of_lambda_percent": 56, "most_strongly_coupled_share_of_the_zone_that_gives_half_of_lambda_percent": 35, "superconducting_temperature_K": 0.78, "superconducting_temperature_at_other_mu_star_K": {"0.10": 1.3, "0.16": 0.41}, "superconducting_temperature_anisotropic_K": 0.79, "superconducting_temperature_by_mcmillans_formula_K": 0.93, "superconducting_temperature_by_allen_and_dynes_formula_K": 0.95, "superconducting_gap_meV": 0.12, "london_penetration_depth_nm": 33, "coherence_length_nm": 1400, "sommerfeld_coefficient_with_phonon_enhancement_mJ_per_K2_per_mol_of_formula_units": 3.0, "states_of_both_spins_at_fermi_level_per_eV_per_atom": 0.21, "plasma_energy_eV": 7.3, "root_mean_square_fermi_speed_1e6_m_per_s": 1.17, "coupling_weighted_logarithmic_mean_phonon_energy_meV": 11, "coupling_weighted_root_mean_square_phonon_energy_meV": 16, "lambda_times_mean_square_phonon_energy_meV2": 130, "phonon_energy_below_which_half_of_lambda_lies_meV": 10, "highest_phonon_energy_meV": 46}, "ground_state": {"method": "r²SCAN", "program": "dft", "energy_above_hull_meV_per_atom": 14, "magnetic_order": "none"}, "notes_on_the_results": {"notes": ["The anisotropic transition temperature is from equations that let the gap vary over the Fermi surface, and follow the density of states away from the Fermi level. At a quarter of that temperature, the middle 90% of the states at the Fermi level have gaps of 0.106 to 0.134 meV, a spread of 23% of their mean. With a transition under 1 K, that spread is unsure, and isn't among the values.", "With an eighth of the points on the mesh for the Fermi surface, λ comes out 1% lower, and the transition within 0.1 K. The full mesh's density of states is within 3% of the converged one. The phonons' own mesh wasn't refined. The phonons were calculated directly at none of the wavevectors that would double the primitive cell, so an instability there could be missed."]}, "run_times": {"this_property": ["r²SCAN single point (4 atoms, 6×6×6 k-mesh): 5 s on 4 vCPUs (Intel Xeon).", "r²SCAN relaxation, 2 runs (4 atoms, 2 steps): 6 s (9×9×9 k-mesh) and 10 s (16×16×16 k-mesh) on 4 vCPUs (Intel Xeon).", "r²SCAN DFPT electron–phonon coupling with its ground state, Boltzmann resistivity and Eliashberg equations (4 atoms, 9×9×9 k-mesh, 3×3×3 q-mesh, 22×22×22 fine k- and q-mesh): 3.2 min on 16 vCPUs (AMD EPYC).", "Together these used 52 vCPU-minutes."]}}